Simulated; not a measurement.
{"formula": "MgMn2S4", "space_group": "P2/m", "property": "infrared spectrum", "method": {"name": "r²SCAN, from the harmonic vibrations at Γ and the Born charges, with those charges from Berry phases, and with the electronic permittivity in HSE06", "program": "dft", "known_error": "In our tests of r²SCAN on 200 measured infrared and Raman lines of 41 crystals, half of the frequencies were within 1.6% and nine in ten within 7%, soft ones worst, but no intensity was compared with a measurement; none of those tests was on a magnet."}, "notes": ["In our tests HSE06's electronic permittivity was 5% below the measured one in MnO, and 7 to 25% below PBEsol+U's in four oxides.", "By symmetry, the optical modes are 4Ag + 2Bg, seen in Raman spectra alone; and 4Au + 8Bu, seen in infrared spectra alone.", "Only a few kinds of bond are examined in naming a mode's motion, so it may also stretch others.", "The magnetic order has less symmetry than the atoms, and the modes are averaged over its domains, so any splitting that it causes is left out.", "The lines are at their harmonic, transverse frequencies. Stability away from Γ wasn't calculated. Intensities are areas, averaged over directions and for a mole of the formula as it's written. A relative one has the largest as 100, and is null where symmetry forbids the line. Brackets give the direction of the field that is absorbed. Only the main shares of the kinetic energy are given.", "The remaining notes are on the crystal's structure and ground state.", "r²SCAN can choose the wrong magnetic order, or give one to a crystal that really has none."], "caution": "The crystal's structure or ground state is in some doubt; see the notes after the results.", "structure": {"cell": {"a": 6.032, "b": 3.404, "c": 6.355, "beta": 91.74}, "sites": [["Mg", "1a", 0, 0, 0], ["Mn", "1d", 0.5, 0, 0], ["Mn", "1f", 0, 0.5, 0.5], ["S", "2m", 0.205, 0, 0.6659], ["S", "2n", 0.2886, 0.5, 0.1598]], "relaxed_in": "r²SCAN", "starting_structure": "a calculated one from the Materials Project"}, "values": {"infrared_active_lines": 12, "strongest_line_cm-1": 306, "its_intensity_km_per_mol": 1148, "total_intensity_km_per_mol": 3026, "highest_polar_longitudinal_frequency_cm-1": 386, "lines": [{"frequency_cm-1": 35, "symmetry": "Bu (⊥ b)", "relative_intensity": 10, "raman_active": false, "kinetic_energy": "Mn 79%, S 16%"}, {"frequency_cm-1": 67, "symmetry": "Bu (⊥ b)", "relative_intensity": 19, "raman_active": false, "kinetic_energy": "Mn 75%, S 18%", "motion": "stretches Mn–S"}, {"frequency_cm-1": 110, "symmetry": "Au (∥ b)", "relative_intensity": 2, "raman_active": false, "kinetic_energy": "Mn 52%, S 35%"}, {"frequency_cm-1": 151, "symmetry": "Bu (⊥ b)", "relative_intensity": 7, "raman_active": false, "kinetic_energy": "S 50%, Mn 32%, Mg 18%"}, {"frequency_cm-1": 159, "symmetry": "Au (∥ b)", "relative_intensity": 8, "raman_active": false, "kinetic_energy": "Mg 75%, Mn 21%", "motion": "stretches Mg–S"}, {"frequency_cm-1": 181, "symmetry": "Ag", "relative_intensity": null, "raman_active": true, "kinetic_energy": "S 100%"}, {"frequency_cm-1": 201, "symmetry": "Bu (⊥ b)", "relative_intensity": 9, "raman_active": false, "kinetic_energy": "S 68%, Mn 25%"}, {"frequency_cm-1": 228, "symmetry": "Ag", "relative_intensity": null, "raman_active": true, "kinetic_energy": "S 100%"}, {"frequency_cm-1": 247, "symmetry": "Bg", "relative_intensity": null, "raman_active": true, "kinetic_energy": "S 100%"}, {"frequency_cm-1": 266, "symmetry": "Ag", "relative_intensity": null, "raman_active": true, "kinetic_energy": "S 100%"}, {"frequency_cm-1": 269, "symmetry": "Bg", "relative_intensity": null, "raman_active": true, "kinetic_energy": "S 100%", "motion": "stretches Mn–S"}, {"frequency_cm-1": 271, "symmetry": "Bu (⊥ b)", "relative_intensity": 42, "raman_active": false, "kinetic_energy": "Mg 58%, S 39%", "motion": "stretches Mg–S"}, {"frequency_cm-1": 306, "symmetry": "Au (∥ b)", "relative_intensity": 100, "raman_active": false, "kinetic_energy": "S 56%, Mn 42%", "motion": "stretches Mn–S"}, {"frequency_cm-1": 311, "symmetry": "Ag", "relative_intensity": null, "raman_active": true, "kinetic_energy": "S 100%", "motion": "stretches Mn–S"}, {"frequency_cm-1": 329, "symmetry": "Bu (⊥ b)", "relative_intensity": 30, "raman_active": false, "kinetic_energy": "Mg 44%, S 32%, Mn 23%", "motion": "stretches Mg–S and Mn–S"}, {"frequency_cm-1": 340, "symmetry": "Au (∥ b)", "relative_intensity": 24, "raman_active": false, "kinetic_energy": "S 57%, Mn 43%", "motion": "stretches Mn–S"}, {"frequency_cm-1": 366, "symmetry": "Bu (⊥ b)", "relative_intensity": 7, "raman_active": false, "kinetic_energy": "S 41%, Mn 36%, Mg 23%", "motion": "stretches Mn–S"}, {"frequency_cm-1": 380, "symmetry": "Bu (⊥ b)", "relative_intensity": 5, "raman_active": false, "kinetic_energy": "Mn 43%, S 37%, Mg 20%", "motion": "stretches Mn–S"}]}, "ground_state": {"method": "r²SCAN", "program": "dft", "energy_above_hull_meV_per_atom": 77, "magnetic_order": "antiferromagnetic"}, "notes_on_the_results": {"notes": ["The Born charges, as means over directions and each element's atoms, are 2.34 for Mg, 2.55 for Mn and −1.86 for S. A line's dipole needn't follow from the mean Born charges, since their principal values run from 0.66 to 3.96 for Mn and from −2.74 to −1.03 for S.", "The remaining notes are on the crystal's structure and ground state.", "Another structure of this formula, one from the Materials Project in space group Imma, lies 35 meV per atom below the crystal.", "In its magnetic order, a distortion shifts atoms by up to 0.01 Å, which is averaged out in the structure that is given.", "Without a U, the gap in r²SCAN of a compound with moments on an open d shell can be several times too narrow."]}, "run_times": {"this_property": ["r²SCAN finite-difference Γ-point phonons with their ground state, 2 runs (14 atoms, spin-polarised): 5.2 min (100 k-points) and 5.6 min (320 k-points) on 16 vCPUs.", "r²SCAN single point with Berry-phase polarisation, 22 runs (14 atoms, 6×6×6 k-mesh, spin-polarised): 12 to 37 s each on 16 vCPUs, summing to 7.6 min.", "HSE06 single point (14 atoms, 32 k-points, spin-polarised): 18 s on 16 vCPUs (AMD EPYC).", "HSE06 DFPT permittivity and Born charges with their ground state (14 atoms, 32 k-points, further k-points of its own for the field's response, spin-polarised): 14 min on 32 vCPUs (Intel Xeon).", "Together these used 12 vCPU-hours."]}}